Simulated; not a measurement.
{"formula": "Na3Tm2BiS6", "space_group": "C2/m", "property": "electric field gradients and quadrupole couplings", "method": {"name": "r²SCAN", "program": "our DFT code", "known_error": "In our tests on 74 crystals, 83 quadrupole couplings of various elements lay typically 10% from the measured ones, and within 25% four times in five, though small ones can be far off."}, "notes": ["The gradients are for atoms at rest. Vzz is the tensor's principal value of largest size. A coupling is the size of eQVzz/h, for the isotope's tabulated quadrupole moment Q (Stone, IAEA, INDC(NDS)-0833, 2021, and for Bi arXiv:2503.19488). A site's number counts its element's sites in the structure's order. The gradients are calculated with harder PAW data than usual, which can change the gradients at elements other than Bi by about a tenth.", "Spin–orbit coupling is left out, which can move the gradients at and beside Bi. In our tests it moved some heavy elements' by next to nothing, and Bi's in Bi₂Se₃ by over half.", "Any hyperfine field from the 4f moments of Tm is left out.", "The remaining notes are on the crystal's structure and ground state.", "Tm is calculated as trivalent, with its 4f electrons held in the core, so their moment and levels are left out. Its PAW file is pslibrary's, regenerated with an added f projector that was set by agreement with VASP.", "Tm's empty 4f level may really lie below the conduction band, and narrow the gap.", "Without spin–orbit coupling, the gap in r²SCAN of a compound of Pb, Bi or Po can be far wider than the real one, as it is in PbTe and Bi₂Te₃.", "With spin–orbit coupling a gap in r²SCAN is usually too narrow, so it needn't be nearer the real one than the gap without.", "The ground state's values with spin–orbit coupling are our DFT code's without it, plus the changes that VASP finds in r²SCAN, since our DFT code can't add it with our PAW files that hold 4f electrons in the core."], "caution": "The crystal's structure or ground state is in some doubt; see the notes after the results.", "values": {"sites": {"Na1": {"Vzz_1e21_V_per_m2": -0.25, "asymmetry": 0.33, "isotope": "23Na", "quadrupole_coupling_size_MHz": 0.628, "highest_NQR_line_MHz": 0.32}, "Na2": {"Vzz_1e21_V_per_m2": -0.176, "asymmetry": 0.4, "isotope": "23Na", "quadrupole_coupling_size_MHz": 0.444, "highest_NQR_line_MHz": 0.228}, "Tm": {"Vzz_1e21_V_per_m2": null}, "Bi": {"Vzz_1e21_V_per_m2": -3.99, "asymmetry": 0.25, "Vzz_axis": "at 54° to its shortest bond (to S)", "isotope": "209Bi", "quadrupole_coupling_size_MHz": 40.7, "highest_NQR_line_MHz": 6.74}, "S1": {"Vzz_1e21_V_per_m2": 5.14, "asymmetry": 0.03, "isotope": "33S", "quadrupole_coupling_size_MHz": 8.63, "highest_NQR_line_MHz": 4.32}, "S2": {"Vzz_1e21_V_per_m2": 5.27, "asymmetry": 0.01, "isotope": "33S", "quadrupole_coupling_size_MHz": 8.84, "highest_NQR_line_MHz": 4.42}}}, "structure": {"cell": {"a": 6.868, "b": 11.896, "c": 7.016, "beta": 109.08}, "sites": [["Na", "2a", 0, 0, 0], ["Na", "4g", 0, 0.3368, 0], ["Tm", "4h", 0, 0.1671, 0.5], ["Bi", "2d", 0, 0.5, 0.5], ["S", "4i", 0.2318, 0, 0.7288], ["S", "8j", 0.2487, 0.3278, 0.7287]], "relaxed_in": "r²SCAN", "starting_structure": "a calculated one from the Alexandria database"}, "ground_state": {"method": "r²SCAN", "program": "our DFT code", "energy_above_hull_meV_per_atom": 1, "magnetic_order_without_4f_moments": "none"}, "notes_on_the_results": {"notes": ["In 10²¹ V/m², Vzz comes out as +2.29 (asymmetry 0.11) at Tm. That isn't given as a value, since the 4f electrons are frozen as a round shell, which leaves out their own gradient.", "By Löwdin's projections, Bi's p orbital along the axis of Vzz holds 0.72 electrons, and the two across it 0.69 each on average. These counts move charge from anions to cations, so they compare only between sites with like neighbours, and to about 0.03 electron. In our tests an imbalance of under 0.2 electron followed the gradient poorly.", "The remaining notes are on the crystal's structure and ground state.", "The ground state's band edges weren't searched for again with spin–orbit coupling, so its gap with that may be too wide."]}, "run_times": {"this_property": ["Our DFT code, r²SCAN single point with electric field gradients (12 atoms, 160 k-points, 800 eV cutoff): 48 s on 4 vCPUs (Intel Xeon).", "Our DFT code, r²SCAN single point (12 atoms, 160 k-points): 37 s on 4 vCPUs (Intel Xeon).", "Together these used 5.7 vCPU-minutes."]}}